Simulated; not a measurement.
{"formula": "Sc0.25Y0.75B12", "space_group": "Fm-3m", "property": "random alloy", "of": {"alloy": "Sc1-xYxB12", "x": 0.75}, "method": {"name": "r²SCAN on a special quasirandom cell of 104 atoms, at 0 K and without the entropy of mixing", "program": "The DFT code, and icet 4.0 for the arrangement", "known_error": "We have no test on such alloys, and in our tests on eight alloys of two metals, the mixing energy missed the measured or fitted one by 17 meV per atom on average, and by 48 in Cu–Au."}, "notes": ["In our tests two codes' mixing energies differed by up to 1.3 meV per atom, which here would be 0.09 eV in the interaction parameter.", "Neither end member was found to have moments, and the cell was calculated without spin.", "The cell holds only 2 Sc atoms, so it is a rough stand-in for a random alloy.", "The distances are means over each shared site's 24 nearest atoms."], "structure": {"cell": {"a": 7.467}, "sites": [[{"Sc": 0.25, "Y": 0.75}, "4a", 0, 0, 0], ["B", "48i", 0.5, 0.169, 0.169]], "relaxed_in": "r²SCAN", "starting_structure": "one between the relaxed ScB12 and YB12, both begun in the structure of ScB12, which is a measured one from the Crystallography Open Database"}, "values": {"mixing_energy_meV_per_atom": 0.6, "interaction_parameter_eV_per_shared_site": 0.042, "formation_energy_eV_per_atom": -0.255, "density_g_per_cm3": 3.31, "volume_Å3_per_atom": 8.01, "volume_above_vegards_law_percent": 0.0, "mean_nearest_neighbour_distances_Å": {"Sc–B": 2.76, "Y–B": 2.78}}, "ground_state": {"method": "r²SCAN", "program": "dft", "energy_above_hull_meV_per_atom": 1}, "notes_on_the_results": {"notes": ["By a learned potential, ScB12 would distort in this structure and gain 14 meV per atom. Its energy and volume leave that out, while the alloy's cell was free to distort, so the mixing energy may be too low, and the departure from Vegard's law may be the distortion's.", "The mixing energy takes the end members on the cell's own k-points, and would be 1.8 meV per atom with them on their usual meshes. In our tests on small cells of metals, the k-points left errors of up to 4 meV per atom in the mixing energy.", "The structure is the supercell's average, in ScB12's symmetry, and the atoms lie up to 0.02 Å from its sites. A learned potential took the relaxation's first steps, and DFT finished it.", "The formation energy is relative to hcp Sc (ferromagnetic in r²SCAN, unlike the real metal; the moments lower that metal by about 40 meV per Sc atom), hcp Y (ferromagnetic in r²SCAN, unlike the real metal; the moments lower that metal by about 40 meV per Y atom) and α-rhombohedral B."]}, "run_times": {"this_property": ["r²SCAN single point, 4 runs (13 atoms): from 6 s (1,024 k-points) to 13 s (5×5×5 k-mesh, spin-polarised) on 4 vCPUs (Intel Xeon), summing to 39 s.", "r²SCAN relaxation (13 atoms, 7×7×7 k-mesh, 4 steps): 11 s on 4 vCPUs (Intel Xeon).", "r²SCAN single point with band energies (13 atoms, 432 k-points, bands at 83 k-points): 14 s on 4 vCPUs (Intel Xeon).", "The learned potential PET-MAD, first guess at the structure, which DFT may not use (13 atoms): 10 s on 4 vCPUs (AMD EPYC).", "r²SCAN single point, 6 runs (13 atoms): from 6 s (7×7×7 k-mesh, light settings) to 11 s (10×10×10 k-mesh) on 4 vCPUs (Intel Xeon), summing to 55 s.", "r²SCAN single point (104 atoms, 5×5×5 k-mesh): 3.6 min on 16 vCPUs (Intel Xeon).", "r²SCAN relaxation (13 atoms, 7×7×7 k-mesh, 5 steps): 14 s on 4 vCPUs (Intel Xeon).", "r²SCAN relaxation (104 atoms, 60 k-points, 6 steps): 4.6 min on 16 vCPUs (Intel Xeon).", "r²SCAN single point with band energies (13 atoms, 432 k-points, bands at 83 k-points): 13 s on 4 vCPUs (Intel Xeon).", "The learned potential PET-MAD, relaxations of the shaken end members, with the choice of their supercell (104 atoms): 2.2 min on 4 vCPUs (AMD EPYC).", "icet and the learned potential PET-MAD, search for a special quasirandom structure, and its relaxation to start DFT from (104 atoms): 73 s on 4 vCPUs (AMD EPYC).", "Together these used 2.6 vCPU-hours.", "Its runs, timed or not, include those on its pure end members."]}}